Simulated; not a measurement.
{"formula": "SrCu2O2", "space_group": "I4_1/amd", "property": "self-trapping of a carrier as a small polaron", "of": {"carrier": "electron"}, "method": {"name": "r²SCAN supercell at one k-point, searched from several distortions in PBEsol, with the carrier's self-interaction avoided by taking its energy from an orbital of the distorted, neutral cell and its forces from a run with a twentieth of it", "program": "VASP 6.6.1, with our DFT code for the permittivities", "known_error": "In 34 cases in oxides and halides, of which only three were free holes, it agreed with measurement on whether a carrier traps itself."}, "notes": ["A starting distortion around a single atom was calculated for Cu and Sr, and for no other element.", "The remaining notes are on the crystal's structure and ground state.", "r²SCAN binds monovalent Cu in oxides too weakly against divalent Cu and the metal, by about 0.1 eV for each Cu atom in our test against measurement. So it makes Cu₂O unstable against CuO and Cu, though the real one is stable.", "r²SCAN puts Cu's and Ag's filled d levels too high, so such a compound's gap is typically 0.8 to 1.5 eV too narrow, and can close."], "values": {"trapping_energy_eV": 0.0}, "structure": {"origin_choice": 2, "cell": {"a": 5.459, "c": 9.795}, "sites": [["Sr", "4a", 0, 0.75, 0.125], ["Cu", "8d", 0, 0, 0.5], ["O", "8e", 0, 0.25, 0.1251]], "relaxed_in": "r²SCAN", "starting_structure": "a calculated one from the Materials Project"}, "ground_state": {"method": "r²SCAN", "program": "our DFT code", "energy_above_hull_meV_per_atom": 29, "magnetic_order": "none"}, "notes_on_the_results": {"notes": ["The supercell has 50 atoms, and its images lie 9.8 Å apart. In that cell, at one mean-value k-point, away from Γ, VASP relaxed three starting distortions with PBEsol, in which none bound the electron, and then the likeliest of them with r²SCAN. In r²SCAN, at that k-point, the undistorted cell's lowest empty orbital is 72% on Cu and 26% on O, counting only what lies within spheres about the atoms, which would miss much of it if it is s-like.", "No self-trapped electron was found. From the likeliest starting structure it spread too far to count as localised in both functionals, even when the forces that it exerts on the atoms were artificially increased. So the trapping energy is given as 0. A large polaron, wider than the cell, isn't ruled out."]}, "run_times": {"this_property": ["Our DFT code, r²SCAN single point (10 atoms, 75 k-points): 5 s on 4 vCPUs (Intel Xeon Platinum 8488C).", "Our DFT code, r²SCAN DFPT Γ-point phonons, permittivity and Born charges with their ground state (10 atoms, 5×5×5 k-mesh, further k-points of its own for the field's response): 24 s on 16 vCPUs (AMD EPYC)."]}}